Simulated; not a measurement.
{"step": "MoF6* → MoF5* + F*", "covered_by": "H*, 12 in the cell, or 10.7 a nm²", "face": "Mo(110)", "about": "Part of a network of reactions for the thermal atomic layer deposition of Mo on itself. The slab was cut from the crystal at rev-vdW-DF2's lattice (a = 3.149 Å), and is 6.7 Å thick, with its lowest 50% of atoms held. In rev-vdW-DF2's tests of this slab with Cl, CO and an adatom, a finer k-mesh than the energies' moved an energy of adsorption by up to 0.03 eV (1.5%), a wider cell (where the site was the same) by 0.02 eV (0.8%), and more held layers by 0.02 eV (0.9%), where the percentages are of those energies' mean size. ", "method": "Plane-wave PAW DFT in our DFT code. rev-vdW-DF2 made the structures and vibrations, from starts that learned potentials proposed, and r²SCAN+rVV10, optB88-vdW and RPBE are single points on those structures. optB88-vdW is close kin to rev-vdW-DF2, so their agreement shows little. RPBE has no dispersion, so it binds large fragments too weakly, to the slab and to each other. A star marks what is adsorbed. Energies are electronic, with no zero-point energy unless they say so. PET-MAD ran with D3 dispersion. The slab is Mo64, with its lowest 32 atoms held, in a cell of 1.12 nm² by 22.5 Å, with a dipole correction. Its k-mesh is 2×2 shifted for structures and 3×3 for energies, which are extrapolated from a Gaussian smearing of 0.2 eV. Each energy had a search for lower electronic states. rev-vdW-DF2's also tested for a magnet, and the other methods have spin only where it found one. In a bond or a structure the slab's atoms are marked (s) and the layer's (l), and z is from the slab's highest atom under the layer alone. Atoms count as bonded within 1.22 times the sum of their covalent radii plus 0.1 Å, and hollows of different stacking aren't told apart. Wavenumbers are with the slab held still, so by the reduced mass the stretch of a bond to one of its atoms is too low, by up to about half where that atom is much the lighter. The layer is held still too, so the stretch of a heavy atom's bond to one of its light atoms can be several times too low. The layer's copies are spectators, and whatever the equation names is added to them. Every structure has that same count, which stay whole on the slab but are arranged anew, and its energy is taken against the layer alone, as its own search arranged it, which needn't be the lowest way. What is added can squeeze the spectators into the rest of a small cell, which can cost more than on a wide face at this coverage. Only a metal atom that is added, bare or in a complex, may bond to spectators, and not if one of its ligands is their like. Any other bond to one counts as another species, and so as another step. Whether such a layer would form, or last at a process's temperature, isn't tested here. Each reactant and product is at its lowest found, in a cell of its own with the whole layer. But MoF6* was sought by landing the free molecule, so a lower form may lie behind a barrier. A path may pass through such a form, and the values still count from the given one.", "the_layer_alone_in_rev-vdW-DF2": {"copies_by_their_bonds": {"H to 3 Mo": 12}}, "search": "The learned potential PET-MAD began 18 scans and 40 guesses with the bonds half made, tried tops in 64 further arrangements of the spectators, and refined the lowest. DFT tried 3 of its lowest paths, and a lower one may exist. Moves between sites, of the spectators too, are taken to be faster than the step.", "known_errors": ["Against 15 barriers of small molecules on Ru, Rh, Ir and NiAl, derived from measurements (three are those of functionals that match molecular beams, one of them RPBE), the mean absolute error was 0.41 eV (46% of the mean size) in rev-vdW-DF2, 0.50 (55%) in r²SCAN+rVV10, 0.35 (39%) in optB88-vdW and 0.16 (18%) in RPBE. On average rev-vdW-DF2 put the 7 from the gas 0.56 eV (77%) too low, the 5 splittings on the surface 0.29 eV (31%) too low and the 3 recombinations 0.28 eV (22%) too high. In rev-vdW-DF2, 29 differences between them of over 0.2 eV (0.87 on average) were 58% off, and 86% had the right sign. So rev-vdW-DF2 missed our pass mark (0.2 eV and 25%, with differences under 50% off and 85% right in sign). RPBE met it. Trends between faces are barely tested. No measured case had a halogen, a precursor or a large ligand, or was on Mo or a silicide.", "In all 26 whole reactions that were checked against tabulated enthalpies (of metal halides, carbonyls and RuO₄), all four methods put the way from the gaseous precursor to the film too far uphill, by a mean 1.6 to 1.9 eV a molecule (47% to 57% of the mean size). Their spread doesn't show this error, and how it's shared among the steps is unknown.", "That check is of clean faces. Among spectators only two values were checked, water's binding among O on Ru and CO's barrier to burning among O on Rh (with 0.44 of a layer, against the measured 0.5), and the mean absolute error was 0.18 eV (20% of the mean size) in rev-vdW-DF2, 0.33 (37%) in r²SCAN+rVV10, 0.18 (21%) in optB88-vdW and 0.27 (30%) in RPBE. These are too few for a pass.", "A lower arrangement may exist. A fragment that is no step's reactant has seldom had such a start.", "Of 161 random states and tops on covered faces, a search twice as long from another seed found one lower by over 0.1 eV for 29 (18%), by 1.12 eV at most, and only a higher one for 25. It found one for 1 of the 2 that had none.", "In 14 random cases with no spin in the narrower cells, VASP's r²SCAN+rVV10 gave the saddles' heights over their two ends within 0.008 eV of this program's on average (1.0% of their mean size), and 0.04 eV at worst."], "outcome": "In DFT a rough band between a minimum of the reactants and one of the products showed no saddle above both, so the top is the highest minimum on it.", "top_above_the_reactants_eV": {"covered": {"rev-vdW-DF2": 0.01, "r²SCAN+rVV10": 0.0, "optB88-vdW": 0.02, "RPBE": -0.01, "range": "0.03 eV, of values near zero (0.02 eV without RPBE)"}, "clean": {"r²SCAN+rVV10": 0.56, "optB88-vdW": 0.61, "RPBE": 0.3}}, "top_above_the_free_molecule_eV": {"covered": {"rev-vdW-DF2": -2.16, "r²SCAN+rVV10": -2.74, "optB88-vdW": -2.32, "RPBE": -0.68, "range": "2.06 eV, 104% of their mean size (0.58 eV without RPBE)", "signs": "agree"}, "clean": {"r²SCAN+rVV10": -2.82, "optB88-vdW": -2.2, "RPBE": -1.16}}, "rise_of_the_top_from_the_clean_face_eV": {"r²SCAN+rVV10": 0.08, "optB88-vdW": -0.12, "RPBE": 0.48, "signs": "differ"}, "entrance": "PET-MAD pressed the molecule through the layer onto the slab and lifted it off in several ways, and DFT relaxed only the highest point of the lowest one or two, with the height of its centre held and springs that keep its bonds from stretching far, which can raise it. A point whose layer then moved by over 0.8 Å is passed over, so the easiest way in may be lower. It lay 2.5 Å from the slab, and at -0.69 eV against the free molecule in rev-vdW-DF2. So no clear barrier over the gas was seen, but the potential may hide one further in. In rev-vdW-DF2 it takes 0.8 eV/Å to hold it there, so it's on a steep slope, and the top lies elsewhere.", "rates": {"about": "By transition-state theory, at kT/h over the highest in free energy of the top and the two sides, with no tunnelling, diffusion or count of equivalent paths. Where two fragments meet, a constant is per site, and is to be multiplied by both coverages. The adsorbate's atoms vibrate harmonically on a rigid slab, with imaginary modes and those under 50 cm⁻¹ raised to that, which understates the entropy of what is loosely bound. They leave out the layer's own vibrations and the entropy of its arrangements. The products apart have no energy here, so no rise to them is counted.", "°C": [200, 300, 400], "forward": "In every method its free energy only falls, so it's at the theory's ceiling of kT/h, about 1e13 per s.", "from_the_gas": {"about": "Of an ideal gas that is trapped at every collision, and then either leaves or takes this step, on 15 sites a nm². It assumes a free way to where the path begins, which may be a ready hole in the layer, so the real chance may be orders of magnitude lower.", "collisions_per_site_and_s_at_10_Pa": [5600.0, 5100.0, 4700.0], "log10_chance_per_collision_if_the_way_in_is_free": {"rev-vdW-DF2": [0.0, 0.0, 0.0], "r²SCAN+rVV10": [0.0, 0.0, 0.0], "optB88-vdW": [0.0, 0.0, 0.0], "RPBE": [0.0, 0.0, 0.0], "range": [0.0, 0.0, 0.0], "range_without_RPBE": [0.0, 0.0, 0.0]}}}, "in_rev-vdW-DF2": {"apart": {"MoF6*": "Mo to 3 Mo; F to 2 Mo (×3)", "MoF5*": "Mo to 4 Mo; F to 1 Mo (×3); F to 2 Mo"}, "along_the_path": {"before": {"eV_against_the_top_on_the_structures_mesh": 0.0, "parting_Mo1–F2_Å": 2.49, "bonded": "Mo to 3 Mo; F to 2 Mo (×3)"}, "top": {"eV_against_the_top_on_the_structures_mesh": 0.0, "parting_Mo1–F2_Å": 2.49, "bonded": "Mo to 3 Mo; F to 2 Mo (×3)"}, "after": {"eV_against_the_top_on_the_structures_mesh": -0.38, "parting_Mo1–F2_Å": 2.84, "bonded": "Mo to 3 Mo; F to 2 Mo (×3); F to 1 Mo"}}, "at_the_top": {"bonds_to_the_slab_Å": {"Mo1–Mo(s)": [2.62, 2.93, 3.23], "F2–Mo(s)": [2.13, 2.22], "F5–Mo(s)": [2.15, 2.19], "F6–Mo(s)": [2.1, 2.25]}, "own_bonds_Å": {"Mo1–F2": 2.49, "Mo1–F3": 1.87, "Mo1–F4": 1.86, "Mo1–F5": 2.35, "Mo1–F6": 2.49, "Mo1–F7": 1.86}, "bader_charge_e": -1.89, "bader_charges_e": {"Mo1": 1.91, "F2": -0.69, "F3": -0.57, "F4": -0.56, "F5": -0.7, "F6": -0.7, "F7": -0.57}, "work_function_eV": {"the_layer_alone": 4.84, "with_it": 5.74}, "wavenumbers_cm-1": "3i 62 107 116 128 135 150 162 193 207 229 248 254 266 287 386 401 408 623 646 650", "to_the_nearest_spectators_Å": ["F2–H(l) 2.32", "F2–H(l) 2.59", "F5–H(l) 2.89"]}}, "notes": ["MoF6* is bound differently on the clean face (Mo to 2 Mo; F to 1 Mo (×4)), so the two faces' values are of unlike states.", "On the clean face, the saddle's mode hardly changes the reacting Mo–F distance, so it's mainly another motion, such as a turn, a slide or an approach to the slab.", "The two faces' tops are bound in unlike ways, so their difference includes a change of path."], "doubts": ["Some of these results are doubtful; see the notes after them."], "notes_on_the_results": {"doubts": ["In rev-vdW-DF2 1 of 5 starts of MoF6* didn't stay as they were. The lowest of those became MoF5* + F*, 0.25 eV below the given state, which may be short-lived.", "In MoF6* one Mo–F bond is 2.39 Å, against another's 1.85, so that ligand has nearly left.", "In rev-vdW-DF2 2 of 5 starts of MoF5* didn't stay as they were. The lowest of those became MoF4* + F*, 0.18 eV below the given state, which may be short-lived.", "In rev-vdW-DF2 4 of 5 starts of MoF5* on the clean face didn't stay as they were. The lowest of those became MoF4* + F*, 0.76 eV below the given state, which may be short-lived.", "On PET-MAD 55 of 64 starts of MoF5* on the clean face broke up, so it may split as it lands. Its state is only the lowest that stayed whole.", "Another path has a saddle in rev-vdW-DF2, at +0.18 eV from this top."]}, "run_times": ["a search for a fragment's layers with the learned potential PET-MAD (90 atoms): 822 s on 16 vCPUs (AMD EPYC).", "anneals by molecular dynamics, and relaxations with a learned potential, and not DFT (76 atoms): 95 s on one shared H100.", "relaxations with a learned potential, and not DFT (76 atoms): 1 s on one shared H100.", "rev-vdW-DF2 relaxation of a slab in our DFT code, 4 runs (76 atoms): 32 to 35 s each on 16 vCPUs (AMD EPYC).", "rev-vdW-DF2 single point on a slab in our DFT code, with a search for lower electronic states, 3 runs (76 to 83 atoms): 19 to 316 s each on 16 vCPUs (AMD EPYC).", "a search for a fragment's poses with the learned potential PET-MAD (71 atoms): 204 s on 16 vCPUs (AMD EPYC).", "a search for a step's saddles with the learned potential PET-MAD, 2 runs (71 to 83 atoms): 885 to 1,930 s each on 16 vCPUs (AMD EPYC).", "a search for a fragment's poses among spectators with the learned potential PET-MAD (83 atoms): 443 s on 16 vCPUs (AMD EPYC).", "rev-vdW-DF2 search for a saddle and its ends in our DFT code, with the learned potential PET-MAD choosing the steps (83 atoms): 1,953 s on 16 vCPUs (AMD EPYC).", "r²SCAN+rVV10 single point on a slab in our DFT code, with a search for lower electronic states, 2 runs (76 to 83 atoms): 154 to 212 s each on 16 vCPUs (AMD EPYC).", "optB88-vdW single point on a slab in our DFT code, with a search for lower electronic states, 2 runs (76 to 83 atoms): 38 s each on 16 vCPUs (AMD EPYC).", "RPBE single point on a slab in our DFT code, with a search for lower electronic states, 2 runs (76 to 83 atoms): 43 s each on 16 vCPUs (AMD EPYC).", "rev-vdW-DF2 force constants of an adsorbate by finite differences in our DFT code, 2 runs (83 atoms): 182 to 250 s each on 16 vCPUs (AMD EPYC)."]}